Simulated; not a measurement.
{"formula": "GaN0.964As0.036", "space_group": "F-43m", "property": "random alloy", "of": {"alloy": "GaN1-xAsx", "x": 0.036}, "method": {"name": "r²SCAN on a special quasirandom cell of 110 atoms, at 0 K and without the entropy of mixing; the gap is HSE06's without spin–orbit coupling, self-consistent on one k-point, plus what a dense mesh adds in the end members, and with degenerate band edges averaged", "program": "The DFT code, and icet 4.0 for the arrangement", "known_error": "In our tests on 14 alloys of tetrahedral semiconductors, the gap (with spin–orbit coupling, where that was calculated) was on average 0.2 eV narrower than the measured one (mostly at low temperature)."}, "notes": ["Among measured and predicted phases the hull is of GaN (P6_3mc) and GaAs (F-43m), and lies 7 meV per atom below the end members in this structure, from which the mixing energy is taken.", "In our tests two codes' mixing energies differed by up to 1.3 meV per atom, which here would be 0.07 eV in the interaction parameter.", "The cell holds only 2 As atoms, so it is a rough stand-in for a random alloy.", "The distances are means over each shared site's 4 nearest atoms."], "caution": "Some of these results are doubtful; see the notes after them.", "values": {"band_gap_eV": 2.41, "band_gap_with_spin_orbit_eV": null, "gap_type": null, "bowing_at_this_x_eV": null, "end_members_gaps_in_this_structure_eV": {"GaN": 3.0, "GaAs": 1.36}, "mixing_energy_meV_per_atom": 49.3, "interaction_parameter_eV_per_shared_site": 2.813, "formation_energy_eV_per_atom": -0.59, "density_g_per_cm3": 6.1, "volume_Å3_per_atom": 11.69, "volume_above_vegards_law_percent": -0.1, "mean_nearest_neighbour_distances_Å": {"Ga–N": 1.96, "Ga–As": 2.26}}, "structure": {"cell": {"a": 4.539}, "sites": [["Ga", "4a", 0, 0, 0], [{"N": 0.964, "As": 0.036}, "4c", 0.25, 0.25, 0.25]], "relaxed_in": "r²SCAN", "starting_structure": "one between the relaxed GaN and GaAs, both begun in the structure of GaN, which is a calculated one from the Open Quantum Materials Database"}, "ground_state": {"method": "r²SCAN", "program": "dft", "energy_above_hull_meV_per_atom": 56}, "notes_on_the_results": {"notes": ["The valence top has only 46% of its weight at Γ, unlike an end member's, so the gap counts as neither direct nor indirect. It may be narrower in a larger cell.", "The gap with spin–orbit coupling has no value, since the valence top's levels lie 0.13 eV apart in this cell, and the coupling moves them differently. Taken as it stands, the coupling's change of −0.04 eV would give 2.37 eV.", "The bowing has no value, since a band edge is unlike the end members'. Taken as they stand, the gaps would give 15.23 eV.", "The structure is the supercell's average, in GaN's symmetry, and the atoms lie up to 0.32 Å from its sites. A learned potential took the relaxation's first steps, and DFT finished it.", "The formation energy is relative to α-Ga, N₂ molecules and black As (not its usual form)."]}, "run_times": {"this_property": ["r²SCAN single point, 6 runs (2 atoms): from 3 s (7×7×7 k-mesh, spin-polarised) to 10 s (440 k-points) on 4 vCPUs, summing to 35 s.", "r²SCAN relaxation, 2 runs (2 atoms, 7×7×7 k-mesh): 4 s (2 steps) and 6 s (4 steps) on 4 vCPUs.", "r²SCAN relaxation (110 atoms, 2×2×2 k-mesh, 4 steps): 81 s on 16 vCPUs (AMD EPYC).", "r²SCAN single point with band energies, 6 runs (2 atoms): from 3 s (7×7×7 k-mesh, bands at 96 k-points) to 6 s (8×8×8 k-mesh, bands at 2 k-points) on 4 vCPUs (AMD EPYC), summing to 28 s.", "r²SCAN single point with band energies (110 atoms, 1 k-point, bands at 1 k-point): 19 s on 16 vCPUs (AMD EPYC).", "The learned potential PET-MAD, first guess at the structure, which DFT may not use (2 atoms): 13 s on 4 vCPUs (AMD EPYC).", "The learned potential PET-MAD, relaxations of the shaken end members, with the choice of their supercell (110 atoms): 57 s on 4 vCPUs (AMD EPYC).", "HSE06 single point with band energies, 4 runs (2 atoms, bands at 2 k-points): from 7 s to 15 s (both of those: 55 k-points) on 16 vCPUs (AMD EPYC), summing to 41 s.", "icet and the learned potential PET-MAD, search for a special quasirandom structure, and its relaxation to start DFT from (110 atoms): 46 s on 4 vCPUs (AMD EPYC).", "r²SCAN+SOC single point with band energies, 2 runs (2 atoms, 55 k-points, bands at 2 k-points): 8 to 11 s each on 4 vCPUs (AMD EPYC).", "r²SCAN+SOC single point with band energies (110 atoms, 1 k-point, bands at 1 k-point): 79 s on 16 vCPUs (AMD EPYC).", "HSE06 single point with unfolded bands (110 atoms, 1 k-point, bands at 1 k-point): 12 min on 16 vCPUs (AMD EPYC).", "Together these used 4.3 vCPU-hours.", "Its runs, timed or not, include those on its pure end members."]}}